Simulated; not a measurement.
{"subject": "A step of wet etching: the Sn–O bond of Sn(OH)₃–OGa(OH)₂(H₂O), attacked in water by H₃O⁺ (hydrolysis), with 3 further water molecules", "context": "The cluster is a free molecule that stands for one site of an oxide of In, Ga, Zn or Sn, such as IGZO or ITO, with no lattice to hold it. A metal starts with at most four neighbours here, fewer than it has in many solids, and so may react far more easily than its film. Its levels include its uptake of water, which is taken to be fast, so they aren't like for like with a nonmetal's. It can take up only the case's own few waters, which it shares with any second metal, so it may still have too few. The etchant is met in acid baths. Clusters and etchants are crossed systematically, so this needn't be a workable etch, and one step's rate isn't a film's etch rate.", "cluster_smiles": "[OH][Ga]([OH])(<-[OH2])[O:2][Sn:1]([OH])([OH])[OH]", "etchant_smiles": "[OH3+:3]", "numbered_atoms": "1 is the centre, 2 leaves it, and 3 or an atom like it attacks. Protons on N, O, S and halogens are free to move, so the names are of the starting forms.", "total_charge": 1, "method": {"search": "A learned potential (OrbMol-v2), with a correction for the solvent that we fitted to DFT, searched at random for the complexes, intermediates and saddles, with protons passing directly or by way of the other molecules. It kept only paths on which the named etchant breaks the named bond, though a water may bind the centre too, and which leave the cluster's other bonds whole. So an attack by another of the molecules, on another bond or on a capping group may be faster. It also left out structures with a further bridge to a metal, which can be much lower. Most of that search ran on a quicker network that we taught to copy the potential, which then refined the lowest. A second search tried more of the waters on each metal, and other ways of sharing them and their protons, at the minima and saddles of the likelier paths, and a third did so again at those that then seemed to decide the barrier. DFT converged those that seemed clearly lower, and ωB97M-V chose among them. B3LYP-D4 binds each of a metal's ligands about 10 kJ/mol more weakly than ωB97M-V. That, and its liking for H₃O⁺, were then allowed for in choosing those forms, the paths and the side wells. All structures are closed shells, so no path by way of radicals, or of the solid's own electrons and holes, was searched.", "structures_and_vibrations": "B3LYP-D4 in PySCF, in a C-PCM continuum of water with SMD's radii (but at least 2 Å for metals), then converged the lowest candidates, followed each saddle downhill to both its ends by relaxations in short steps, and gave the vibrations, by differences of its forces. Its basis is def2-SVP on H to F, and def2-TZVP on heavier atoms without the main groups' f functions, with diffuse functions on N, chalcogens and halogens. Every structure, vibration and energy here is from DFT or beyond. ", "energies": "Final energies are single points by PySCF, in the def2-TZVPD basis with density fitting, in SMD's continuum of water at 25 °C, with SMD18's radii for Br and I and at least 2 Å for each metal. Elements past Kr have def2's scalar-relativistic core potentials, and there is no other relativity, no spin–orbit coupling and no counterpoise correction. The second continuum is C-PCM, with 1.2 times the van der Waals radii (1.32 Å for H, and at least 2.4 Å for metals) and no surface tensions. The values in a vacuum are on the same structures. There most ions with two or more negative charges don't bind their last electrons, which only the basis holds in. CCSD(T) is a composite estimate of its basis limit in a vacuum, with ωB97M-V's solvation energy added: Hartree–Fock in quadruple zeta, MP2's correlation extrapolated from triple and quadruple zeta (both by PySCF), and Psi4's DLPNO-CCSD(T) less its local MP2 in triple zeta, with its normal cut-offs, but for a tight one on pairs and looser ones on triples. The bases are jun-cc-pV(n+d)Z for H, B to F and Al to Cl, cc-pwCVnZ for the d block, and aug-cc-pwCVnZ less its highest diffuse shell for the heavier p block, with core potentials from Cu on. The d block's outer cores and the heavier p block's d shells are correlated, and other cores are frozen. On 14 small reactions of ours, the local approximation was 0.014 eV (0.6% of their mean size) from canonical CCSD(T) on average, and at most 0.04 eV (3%), and bound every complex a little too weakly.", "charges_and_bond_orders": "Charges, Wiberg's bond orders (both in intrinsic atomic orbitals) and frontier levels are ωB97M-V's in SMD. Atoms are numbered by their lines in that point's own structure, and angles are in degrees.", "free_energies": "A free energy adds to each method's energy the zero-point and thermal terms of a rigid rotor and harmonic oscillator, with Grimme's free-rotor entropy for soft modes, at 1 mol/L. Each state is the lowest arrangement that was found for it, with no symmetry number or entropy of conformers, so values are for one bond. Changes of conformer and of hydrogen bonds, the moves of protons away from an intermediate's centre or within the reactants' and products' complexes, and a metal's uptake of water are all taken to be fast.", "barriers_and_rates": "The barrier is the largest rise in free energy along the path, from the separate reactants, their complex, or any intermediate that is reached before that rise's top. B3LYP-D4, with estimated thermal terms, judges which minima off the path are so reached. But where such a minimum seemed deep enough to raise the barrier, and its way in lay within about 30 kJ/mol of that top, ωB97M-V at 25 °C settles it for all methods. Every method's barrier is along the path that is lowest by ωB97M-V, which needn't be its own lowest. Rates are Eyring's, with no tunnelling or recrossing. The continuum is that of pure water at 25 °C at every temperature, which is a rough stand-in for a hot or concentrated bath, and its own entropy is counted in the energy. Bringing molecules together costs a gas's entropy here, so a barrier from the separate reactants probably grows too fast with temperature, by roughly 15 kJ/mol in 100 K, and these rates give no reliable activation energy."}, "known_errors": "These calculations missed their check against measurements, in every method. On 31 measured rates of molecules in water, ωB97M-V's barriers are 13 kJ/mol (17%) off on average, which is over a hundredfold in rate. It orders 49 of 53 clearly different pairs of molecules' rates rightly, but its differences are about as far off as the measured ones are large. Against 19 etch rates of Si, Ge and their compounds, each taken as one site's barrier, it's 27 kJ/mol (30%) off, and orders only 16 of 21 clear pairs rightly, so it doesn't predict selectivities. Its 22 activation energies are 30 kJ/mol (51%) too low on average. No molecule tested an oxidation, fluoride's attack on Si, or any bond of Si or Ge but Si–O, and nothing tested HfO₂, ZrO₂, a low-k film or any III–V compound but AlN. For metals, ωB97M-V's barriers are 15 kJ/mol (29%) too low on average for eight exchanges on dissolved Al and Ga. Against nine etch rates of metals' oxides they are 44 (54%) too low, and order only 8 of 14 clear pairs rightly. Water's own path also runs in such a bath, so a barrier above water's doesn't mean that this etchant slows the step. In our own tests, three new searches in place of the one, with an earlier and less thorough way of following them up, moved 102 barriers by 4 kJ/mol (6%) on average, 13 of them by over 10, and by at most 26. Converging and vibrating the structures again in a triple-zeta basis on every atom moved 21 smaller cases' barriers by 1.2 kJ/mol (1.4%) on average, and by at most 4. The forces leave out the grid's response. Adding it, on a finer grid, moved 34 structures' free energies by 0.3 kJ/mol on average (0.4% of a typical barrier), and by at most 3.", "separate_reactants": {"about": "The zero of every level is the cluster alone at 1 mol/L, and the etchant together with its waters at 1 mol/L, each in the continuum. Its metal has taken up no more water there, so the other levels include any that it then binds.", "cluster": {"centre": "Sn6", "centre's_charge": 2.03, "centre's_neighbours": [{"atoms": "Sn6–O5", "group": "O(Ga), which leaves", "length_ang": 1.947, "bond_order": 0.76, "charge": -1.02, "hydrogen_bonds_accepted": 0}, {"atoms": "Sn6–O7", "group": "OH", "length_ang": 1.979, "bond_order": 0.71, "charge": -0.91, "hydrogen_bonds_accepted": 0, "angle_from_the_leaving_atom": 117}, {"atoms": "Sn6–O8", "group": "OH", "length_ang": 1.977, "bond_order": 0.72, "charge": -0.91, "hydrogen_bonds_accepted": 0, "angle_from_the_leaving_atom": 114}, {"atoms": "Sn6–O9", "group": "OH", "length_ang": 2.014, "bond_order": 0.6, "charge": -0.88, "hydrogen_bonds_accepted": 1, "angle_from_the_leaving_atom": 103}], "highest_filled_eV": -10.922, "lowest_empty_eV": -0.224}, "etchant_with_its_waters": {"molecules": "H₃O⁺ + 3 H₂O", "highest_filled_eV": -12.24, "imaginary_modes_counted_as_real_per_cm": ["30i"]}}, "mechanism": "hydrolysis, in which the metal's uptake of water isn't counted as a step of its own", "lowest_path_found": [{"point": "the reactants' complex", "molecules": "GaSnH₁₄O₁₀⁺ + H₂O", "free_energy_at_25_C_kJ_per_mol": {"ωB97M-V": -78.0, "PBE0-D3(BJ)": -63.5, "r²SCAN-D4": -85.5, "LC-ωPBE-D3(BJ)": -69.7, "ωB97M-V in C-PCM": -87.7}, "energy_without_thermal_terms_by_ωB97M-V_kJ_per_mol": -165.4, "centre": "Sn6", "centre's_charge": 1.99, "centre's_neighbours": [{"atoms": "Sn6–O5", "group": "OH(Ga), which leaves", "length_ang": 2.134, "bond_order": 0.4, "charge": -0.83, "hydrogen_bonds_accepted": 0}, {"atoms": "Sn6–O7", "group": "OH", "length_ang": 2.031, "bond_order": 0.57, "charge": -0.88, "hydrogen_bonds_accepted": 1, "angle_from_the_leaving_atom": 84}, {"atoms": "Sn6–O8", "group": "OH", "length_ang": 2.014, "bond_order": 0.64, "charge": -0.95, "hydrogen_bonds_accepted": 0, "angle_from_the_leaving_atom": 176}, {"atoms": "Sn6–O9", "group": "OH₂", "length_ang": 2.239, "bond_order": 0.3, "charge": -0.69, "hydrogen_bonds_accepted": 0, "angle_from_the_leaving_atom": 86}, {"atoms": "Sn6–O11", "group": "OH", "length_ang": 2.022, "bond_order": 0.59, "charge": -0.9, "hydrogen_bonds_accepted": 1, "angle_from_the_leaving_atom": 84}, {"atoms": "Sn6–O13", "group": "OH₂", "length_ang": 2.174, "bond_order": 0.36, "charge": -0.73, "hydrogen_bonds_accepted": 0, "angle_from_the_leaving_atom": 89}], "imaginary_modes_counted_as_real_per_cm": ["96i"]}, {"point": "saddle 1", "what": "Between the two ends of its descents, Sn6–O5 breaks.", "unstable_mode_per_cm": "85i", "that_mode_mostly_changes": ["O5–Sn6"], "free_energy_at_25_C_kJ_per_mol": {"ωB97M-V": -26.7, "PBE0-D3(BJ)": -18.8, "r²SCAN-D4": -37.8, "LC-ωPBE-D3(BJ)": -19.0, "ωB97M-V in C-PCM": -32.5}, "energy_without_thermal_terms_by_ωB97M-V_kJ_per_mol": -120.4, "centre": "Sn6", "centre's_charge": 1.99, "centre's_neighbours": [{"atoms": "Sn6–O5", "group": "OH(Ga), which leaves", "length_ang": 3.067, "bond_order": 0.05, "charge": -0.85, "hydrogen_bonds_accepted": 1}, {"atoms": "Sn6–O7", "group": "OH", "length_ang": 2.041, "bond_order": 0.56, "charge": -0.87, "hydrogen_bonds_accepted": 1, "angle_from_the_leaving_atom": 91}, {"atoms": "Sn6–O8", "group": "OH", "length_ang": 1.989, "bond_order": 0.69, "charge": -0.93, "hydrogen_bonds_accepted": 0, "angle_from_the_leaving_atom": 157}, {"atoms": "Sn6–O9", "group": "OH", "length_ang": 2.03, "bond_order": 0.59, "charge": -0.87, "hydrogen_bonds_accepted": 1, "angle_from_the_leaving_atom": 80}, {"atoms": "Sn6–O11", "group": "OH", "length_ang": 2.015, "bond_order": 0.62, "charge": -0.88, "hydrogen_bonds_accepted": 1, "angle_from_the_leaving_atom": 74}, {"atoms": "Sn6–O13", "group": "OH₂", "length_ang": 2.198, "bond_order": 0.34, "charge": -0.72, "hydrogen_bonds_accepted": 0, "angle_from_the_leaving_atom": 54}]}, {"point": "the products' complex", "molecules": "SnH₉O₆⁺ + GaH₅O₄ + H₂O", "free_energy_at_25_C_kJ_per_mol": {"ωB97M-V": -56.8, "PBE0-D3(BJ)": -50.8, "r²SCAN-D4": -66.7, "LC-ωPBE-D3(BJ)": -53.7, "ωB97M-V in C-PCM": -56.6}, "energy_without_thermal_terms_by_ωB97M-V_kJ_per_mol": -136.2, "centre": "Sn6", "centre's_charge": 1.99, "centre's_neighbours": [{"atoms": "Sn6–O5", "group": "OH(Ga), which leaves", "length_ang": 6.247, "bond_order": 0, "charge": -0.92, "hydrogen_bonds_accepted": 0}, {"atoms": "Sn6–O7", "group": "OH₂", "length_ang": 2.184, "bond_order": 0.35, "charge": -0.72, "hydrogen_bonds_accepted": 0}, {"atoms": "Sn6–O8", "group": "OH", "length_ang": 2.014, "bond_order": 0.63, "charge": -0.95, "hydrogen_bonds_accepted": 0}, {"atoms": "Sn6–O9", "group": "OH", "length_ang": 2.031, "bond_order": 0.56, "charge": -0.86, "hydrogen_bonds_accepted": 1}, {"atoms": "Sn6–O10", "group": "OH", "length_ang": 2.01, "bond_order": 0.64, "charge": -0.94, "hydrogen_bonds_accepted": 0}, {"atoms": "Sn6–O11", "group": "OH₂", "length_ang": 2.254, "bond_order": 0.29, "charge": -0.7, "hydrogen_bonds_accepted": 0}, {"atoms": "Sn6–O13", "group": "OH₂", "length_ang": 2.132, "bond_order": 0.4, "charge": -0.74, "hydrogen_bonds_accepted": 0}]}], "barrier": {"at_25_C_kJ_per_mol": {"ωB97M-V": 51.3, "PBE0-D3(BJ)": 44.7, "r²SCAN-D4": 47.7, "LC-ωPBE-D3(BJ)": 50.7, "ωB97M-V in C-PCM": 55.2}, "range_over_the_methods_kJ_per_mol": 10.5, "that_range_as_percent_of_ωB97M-V's_barrier": 20, "by_ωB97M-V_it_runs": "from the reactants' complex to saddle 1", "its_parts_by_ωB97M-V_kJ_per_mol": {"energy_in_a_vacuum": 33.4, "the_continuum": 11.6, "zero_point_energy": 2.0, "thermal_enthalpy": -4.3, "minus_T_times_entropy": 8.6}, "the_same_rise_by_the_structures'_B3LYP-D4_kJ_per_mol": 45.3}, "rates": [{"celsius": 25, "barrier_by_ωB97M-V_kJ_per_mol": 51.3, "log10_of_the_rate_per_second_with_1_mol_per_L_of_etchant": {"ωB97M-V": 3.8, "PBE0-D3(BJ)": 5.0, "r²SCAN-D4": 4.4, "LC-ωPBE-D3(BJ)": 3.9, "ωB97M-V in C-PCM": 3.1}}, {"celsius": 80, "barrier_by_ωB97M-V_kJ_per_mol": 52.7, "log10_of_the_rate_per_second_with_1_mol_per_L_of_etchant": {"ωB97M-V": 5.1, "PBE0-D3(BJ)": 6.0, "r²SCAN-D4": 5.6, "LC-ωPBE-D3(BJ)": 5.1, "ωB97M-V in C-PCM": 4.5}}, {"celsius": 160, "barrier_by_ωB97M-V_kJ_per_mol": 55.1, "log10_of_the_rate_per_second_with_1_mol_per_L_of_etchant": {"ωB97M-V": 6.3, "PBE0-D3(BJ)": 7.1, "r²SCAN-D4": 6.8, "LC-ωPBE-D3(BJ)": 6.4, "ωB97M-V in C-PCM": 5.8}}], "net_reaction": {"about": "That bond's reaction with the neutral reagent, between separate molecules in the continuum with no explicit water, each at 1 mol/L but for water, which is pure. Against eight measured equilibria, ωB97M-V's net reactions are 28 kJ/mol (109%) too favourable for the four in which HF replaces a borate's OH, and 6 (47%) off on average for the rest.", "smiles": "O + [OH][Ga]([OH])(<-[OH2])[O][Sn]([OH])([OH])[OH] >> [OH][Ga]([OH])([OH])<-[OH2] + [OH][Sn]([OH])([OH])[OH]", "free_energy_at_25_C_kJ_per_mol": {"ωB97M-V": -2.6, "PBE0-D3(BJ)": 0.6, "r²SCAN-D4": 1.3, "LC-ωPBE-D3(BJ)": -0.8, "CCSD(T)": -0.9, "ωB97M-V in C-PCM": 2.8}, "energy_without_thermal_terms_by_ωB97M-V_kJ_per_mol": 31.8}, "starts_in_the_search": 11652, "series": ["Sn(OH)₃ bound to a metal through O, in which what changes is the group that leaves", "Sn(OH)₃–OGa(OH)₂(H₂O) with each etchant"], "structures_ang": {"the separate cluster": ["O -2.381 1.336 1.273", "Ga -0.571 1.055 1.256", "O 0.352 1.972 2.545", "O -0.323 -0.885 1.705", "O 0.093 1.187 -0.459", "Sn 0.499 -0.240 -1.719", "O -0.702 -0.440 -3.279", "O 2.225 -0.021 -2.659", "O 0.503 -1.881 -0.553", "H -2.714 1.474 2.173", "H 1.310 1.914 2.405", "H 0.316 -1.042 2.421", "H -0.012 -1.418 0.903", "H -1.635 -0.501 -3.011", "H 2.954 0.146 -2.037", "H 0.086 -2.656 -0.966"], "the reactants' complex": ["O -0.357 -3.702 -0.521", "Ga -0.258 -1.885 -0.756", "O 1.813 -1.882 -1.077", "O -0.497 -0.844 -2.295", "O 0.060 -0.646 0.703", "Sn 0.739 1.372 0.555", "O 2.399 0.517 -0.244", "O 1.341 3.294 0.545", "O 1.680 1.018 2.555", "O -3.110 0.607 0.331", "O -0.996 1.808 1.499", "O -2.279 -1.768 -0.390", "O -0.156 1.499 -1.423", "H 0.501 -4.135 -0.629", "H 2.293 -2.531 -0.537", "H -1.000 1.983 -1.439", "H 0.194 -1.014 -2.954", "H 2.864 1.119 -0.847", "H 2.234 3.386 0.176", "H 1.056 0.906 3.295", "H -3.376 1.133 -0.439", "H -2.594 -2.391 0.285", "H -2.355 1.106 0.745", "H -0.329 0.563 -1.855", "H -1.075 2.759 1.675", "H -2.610 -0.852 -0.116", "H 2.292 0.261 2.597", "H 2.167 -0.974 -0.808", "H -0.642 -0.708 1.370"], "saddle 1": ["O -2.654 -2.492 1.189", "Ga -1.428 -1.278 0.572", "O -2.144 0.284 -0.404", "O -1.415 -2.206 -1.271", "O 0.432 -1.304 0.697", "Sn 1.364 1.569 0.164", "O -0.280 1.934 -0.990", "O 2.544 3.162 0.314", "O 0.207 1.885 1.802", "O 0.478 -1.157 -2.738", "O 2.144 0.453 -1.322", "O -1.403 -0.113 2.260", "O 2.334 0.138 1.522", "H -2.852 -2.353 2.127", "H -1.422 0.976 -0.660", "H 1.075 -0.561 -2.213", "H -1.273 -3.166 -1.233", "H -0.082 1.833 -1.936", "H 3.191 3.193 -0.410", "H -0.368 2.654 1.654", "H -2.601 0.046 -1.229", "H -0.696 -1.824 -1.873", "H 0.143 -0.611 -3.466", "H 1.645 -0.606 1.427", "H 2.956 -0.007 -1.053", "H -2.273 0.232 2.518", "H -0.796 0.690 2.139", "H 2.346 0.414 2.455", "H 0.829 -1.787 -0.042"], "the products' complex": ["O 1.350 1.228 -2.002", "Ga 0.313 -0.302 -2.630", "O -1.364 -0.076 -1.845", "O 1.258 -1.592 -1.700", "O 0.210 -0.310 -4.449", "Sn 0.393 0.236 1.772", "O -1.088 1.110 0.424", "O 1.901 -0.340 2.976", "O 1.694 1.113 0.482", "O -1.206 -0.245 2.890", "O 0.311 2.264 2.753", "O -2.106 -2.166 -0.251", "O 0.282 -1.590 0.679", "H 0.992 2.101 -2.232", "H -2.003 0.368 -2.424", "H -0.665 -1.862 0.460", "H 1.170 -2.478 -2.084", "H -1.967 1.188 0.831", "H 1.579 -0.876 3.717", "H 2.612 0.874 0.688", "H 1.496 1.206 -0.968", "H -2.849 -1.901 0.313", "H -0.927 -0.586 3.756", "H 0.752 -1.603 -0.232", "H 0.568 3.015 2.189", "H -2.002 -1.435 -0.909", "H -0.549 2.498 3.144", "H -1.223 0.657 -0.487", "H 1.068 -0.497 -4.860"]}, "run_times": ["search by a learned potential (OrbMol-v2) plus a model of solvation (29 atoms): 681 s on 32 vCPUs (Intel Xeon).", "convergence of saddles, with the descents to their ends, by B3LYP-D4 in C-PCM water, in PySCF, 2 runs (29 atoms): 805 to 890 s each on 16 vCPUs (Intel Xeon).", "relaxation of the lowest candidates by B3LYP-D4 in C-PCM water, in PySCF, 4 runs (29 atoms): 269 to 892 s each on 16 vCPUs (AMD EPYC, Intel Xeon).", "search by a learned potential (OrbMol-v2) plus a model of solvation, 5 runs (13 to 29 atoms): 116 to 710 s each on 16 vCPUs (AMD EPYC, Intel Xeon).", "vibrations by B3LYP-D4 in C-PCM water, in PySCF, 5 runs (29 atoms): 729 to 1,049 s each on 32 vCPUs (AMD EPYC).", "def2-TZVPD single points in PySCF, in four functionals in SMD water, and in ωB97M-V also in C-PCM and a vacuum, 5 runs (29 atoms): 900 to 1,176 s each on 8 vCPUs (Intel Xeon).", "relaxation of the lowest candidates by B3LYP-D4 in C-PCM water, in PySCF (16 atoms): 330 s on 8 vCPUs (AMD EPYC).", "vibrations by B3LYP-D4 in C-PCM water, in PySCF (16 atoms): 358 s on 16 vCPUs (Intel Xeon).", "relaxation of the lowest candidates by B3LYP-D4 in C-PCM water, in PySCF, 4 runs (3 to 13 atoms): 17 to 134 s each on 4 vCPUs (AMD EPYC).", "vibrations by B3LYP-D4 in C-PCM water, in PySCF, 4 runs (3 to 13 atoms): 7 to 166 s each on 4 vCPUs (AMD EPYC, Intel Xeon).", "search by a learned potential (OrbMol-v2) plus a model of solvation, 3 runs (3 to 10 atoms): 10 to 220 s each on 4 vCPUs (AMD EPYC).", "def2-TZVPD single points in PySCF, in four functionals in SMD water, and in ωB97M-V also in C-PCM and a vacuum, 5 runs (3 to 16 atoms): 18 to 539 s each on 4 vCPUs (AMD EPYC)."]}